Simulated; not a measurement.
{"formula": "Ca2MgNi2", "space_group": "C2/c", "property": "relaxed structure and formation energy", "method": {"name": "r²SCAN", "program": "dft", "known_error": "On alloys and other crystals with few anions or none in our tests, it missed measured formation enthalpies by 0.05 eV per atom and volumes by 1.5% on average. Its competing phases and elements may have used any of our builds. Put on one zero, their energies agreed within 0.13 meV per atom in nine of ten, but about one magnetic run in fifty ended in another state."}, "notes": ["A learned potential took the relaxation's first steps, and DFT finished it. No distortion of lower symmetry was looked for, except any that an order of spins or orbitals brings, so the crystal may be unstable against one.", "The hull is built from a list of measured and predicted phases of these elements, in the same method. Most of those were relaxed by a learned potential and then loosely by DFT, which in a few left the potential's cell as it was.", "In our tests the cohesive energies of 22 transition metals missed by 0.4 eV per atom on average, and a compound carries its elements' errors in proportion.", "The states at the Fermi level are averaged over about 0.1 eV.", "The formation energy is relative to fcc Ca, hcp Mg and ferromagnetic fcc Ni."], "caution": "Some of these results are doubtful; see the notes after them.", "structure": {"cell": {"a": 9.871, "b": 5.695, "c": 7.697, "beta": 103}, "sites": [["Ca", "8f", 0.1484, 0.1382, 0.1466], ["Mg", "4e", 0, 0.6099, 0.25], ["Ni", "8f", 0.1481, 0.3474, 0.5044]], "relaxed_in": "r²SCAN", "before_relaxation": {"source": "a calculated one from the Alexandria database", "space_group": "C2/c", "cell": {"a": 9.893, "b": 5.689, "c": 7.79, "beta": 103.27}, "sites": [["Ca", "8f", 0.1483, 0.1393, 0.1468], ["Mg", "4e", 0, 0.6153, 0.25], ["Ni", "8f", 0.1462, 0.3499, 0.5045]]}}, "values": {"formation_energy_eV_per_atom": -0.088, "energy_above_hull_meV_per_atom": 37, "cohesive_energy_eV_per_atom": 3.12, "band_gap_eV": 0.0, "states_at_fermi_level_per_eV_per_atom": 0.45, "unenhanced_sommerfeld_coefficient_mJ_per_K2_per_mol_of_atoms": 1.07, "density_g_per_cm3": 3.49, "volume_Å3_per_atom": 21.08, "magnetic_order": "none", "dimensions_of_bonding": 3, "is_polar": false, "nearest_neighbours_Å": {"Ni–Ni": 2.31, "Mg–Ni": 2.63, "Ca–Ni": 2.97}, "neighbours": {"Ca": "6 Ni at 2.97 to 3.13 Å, 4 Mg (1 at 3.24, 2 at 3.39 and 1 at 3.52 Å) and 5 Ca (1 at 3.57, 1 at 3.63 and 3 at 3.64 Å)", "Mg": "4 Ni (2 at 2.63 and 2 at 2.65 Å) and 8 Ca (2 at 3.24, 4 at 3.39 and 2 at 3.52 Å) [distorted icosahedron]", "Ni": "1 Ni at 2.31 Å, 2 Mg at 2.63 and 2.65 Å and 6 Ca at 2.97 to 3.13 Å"}, "lowest_mixture_of_other_formulas": [{"formula": "CaNi", "space_group": "R-3m", "share_of_atoms": 0.64, "formation_energy_eV_per_atom": -0.114, "structure_is_from": "Alexandria"}, {"formula": "CaMg2", "space_group": "P6_3/mmc", "share_of_atoms": 0.24, "formation_energy_eV_per_atom": -0.131, "structure_is_from": "the Materials Project"}, {"formula": "MgNi2", "space_group": "P6_3/mmc", "share_of_atoms": 0.12, "formation_energy_eV_per_atom": -0.167, "structure_is_from": "the Materials Project"}], "energy_above_that_mixture_meV_per_atom": 37}, "notes_on_the_results": {"notes": ["Another structure of this formula, one built by analogy with a form of Ca₂MgPd₂, in space group Immm, lies 2 meV per atom above the crystal, which counts as a tie, and has nearly the same volume.", "No lower state came from starting with parallel or opposed spins."]}, "run_times": {"relaxation_and_ground_state": ["The learned potential PET-OMat, first guess at the structure, which DFT may not use (10 atoms): 14 s on 4 vCPUs (AMD EPYC).", "r²SCAN single point, 2 runs (10 atoms): 16 s (144 k-points, light settings) and 20 s (48 k-points, spin-polarised) on 4 vCPUs (Intel Xeon).", "r²SCAN single point, 9 runs: from 10 s to 20 s (both of those: 10 atoms, 144 k-points, spin-polarised, light settings) on 16 vCPUs (Intel Xeon), summing to 2.4 min.", "r²SCAN relaxation (10 atoms, 200 k-points, 5 steps): 14 s on 16 vCPUs (Intel Xeon).", "r²SCAN single point with band energies (10 atoms, 200 k-points, bands at 297 k-points): 19 s on 16 vCPUs (Intel Xeon).", "Together these used 50 vCPU-minutes."]}}